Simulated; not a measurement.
{"property": "capture of carriers at a defect's level", "host": "monoclinic HfO₂", "formula": "HfO2", "space_group": "P2_1/c", "defect": "As on a site of Hf", "symbol": "As_Hf", "level": "(0/-1)", "series": ["Capture at the levels of As_Hf in monoclinic HfO₂", "Capture at the (0/-1) level of As_Hf in monoclinic HfO₂, alone and with a neighbouring defect", "Capture at the (0/-1) level of defects on a site of Hf in monoclinic HfO₂", "Capture at the (0/-1) level of As on a cation's site, in several hosts"], "method": "Every value is calculated by DFT, and not measured, in our plane-wave PAW DFT code. Each is under its method's name: the screened hybrid HSE06; DD-r²SCAN, which is r²SCAN with a share of 1/ε∞ = 0.22 of unscreened exact exchange; the middle-range hybrid HISS; or plain r²SCAN, whose gap is too narrow. The cell has 144 sites, on r²SCAN's lattice, with one mean-value k-point and smooth cutoffs centred on 510 eV (HSE06 and HISS) and 540 eV (DD-r²SCAN and r²SCAN). Each charge's start came from a search of many sites, shapes and spins in r²SCAN and HSE06. HSE06 relaxed those starts. To find two states that a downhill path joins, one charge's structure is then given the other charge and relaxed. Each method relaxed both states at those spins, and followed each along the line through the minima, with closed shells kept unpolarised. Lower electronic states were searched for at both minima's structures, and not at the other points. The points take a looser SCF tolerance than the default, which moved a test's energy by under 0.2 meV. Where the carrier leaves its orbital on the defect, the difference of the two curves is extended as a straight line. Levels have Kumagai and Oba's correction (Phys. Rev. B 89, 195205), and count from that method's own band edges. The ions beyond the cell are added, as a second vibration that a point charge displaces, to the relaxation energies, Huang–Rhys factors, light, barriers and cross-sections. Cross-sections follow Alkauskas, Yan and Van de Walle (Phys. Rev. B 90, 075202), on each method's anharmonic curves. All take HSE06's electron–phonon coupling with the bands within 26 meV of the edge, uncorrected for the cell's charge, and a point charge's Sommerfeld factor at HSE06's harmonic mean mass. That analysis is by our own code. There is no spin–orbit coupling, dispersion term, vibrational entropy or narrowing of the gap by vibrations.", "lab_check": {"result": "This kind missed most of the marks that were set before it was compared with measurements. Only its levels passed. The figures are HSE06's, mostly for Si, Ge and GaN, and no gate oxide or silicon nitride was checked.", "levels": "Passed in HSE06 and DD-r²SCAN, and missed in the other two. 55 of 57 were found, and missed by 0.13 eV on average (10% of the gap), and by up to 0.67. DD-r²SCAN's missed by 0.13, HISS's by 0.18 and r²SCAN's by 0.28. Differences within a host missed by 0.14 eV, which is 90% of their mean size, though those over 0.2 eV had the right sign in 93% of pairs. The only three in oxides (Ga₂O₃ and ZnO) were all about 0.4 eV too shallow (34 to 71% of their depth). HSE06's gaps of GaN and AlN are 8% too narrow, and the other hybrids' 5 to 16% too wide. Oxides' gaps may be further off.", "relaxation_energies": "Missed. 20 were too large by 0.17 eV on average (53% of the measured mean), as an offset and not a factor, and the other hybrids' were larger still. In GaN about 0.07 eV of that comes from how the measured ones are defined. Changes within a host were good to 28%, and those over 0.1 eV had the right sign in 96% of pairs. Ten phonon energies were 37% too low, largely as they leave out the ions beyond the cell.", "light": "Missed. All 16 energies were too low, by 0.45 eV on average (17%; DD-r²SCAN's missed by 12% and HISS's by 11%) and by up to 1.3 in ZnO, though changes over 0.2 eV within a host all had the right sign. Ten widths in GaN were within 11% on average, but their order was unreliable.", "cross_sections": "Missed badly. 30 of 44 got a value. The 16 that release under three times their relaxation energy were off by a median factor of 10, and by up to 10⁵. The other 14 were off by a median factor of about 6,000, and by up to 10¹⁰ or more, nearly all too low, as were all 7 at attractive centres.", "barriers": "Missed. The cross-sections' own had a value for only 11, which missed by 0.02 eV on average, or as much as their size. Of the 16 classical barriers on the curves, 8 were under 0.1 eV, and the rest were 0.12 to 2.3 eV. So a high barrier or a small cross-section here doesn't show that the real capture is slow."}, "known_error": "A random sample, of 69 levels of 25 defects, was repeated in HSE06 in a cell about twice as large, at one k-point. In gaps over 2 eV the levels moved by 0.3% of the gap on average, the relaxation energies by 1.5% of their mean and the barriers by 5% of theirs. In narrower gaps those were 1.3%, 7% and 27%, the last mostly in a few cases. Cross-sections typically moved under twofold, but at worst by over 10⁵ (in Ge). By the later, fuller set of those repeats, about one in nine distances between the minima, and one in seven Huang–Rhys factors, moved by 10% or more. Searching 26 crossings in all coordinates changed their barriers by about 20% of their mean, and lowered 5 by over 0.1 eV. In a small cell, VASP's HSE06 repeated 172 sums of the two relaxation energies to 0.3% of their mean in the wider gaps, and to 0.5% in the narrower. In one more it ended in another electronic state, and was 55% higher. A barrier that rests on an extended curve is rough. Searching 47 defects again, with three times the random moves, found a state that was over 0.1 eV lower at 5 of their 154 stable charges (3%), all in oxides.", "definitions": "Q is the mass-weighted distance along the straight line from the higher charge's minimum (x = 0) to the lower's (x = 1). A charge's relaxation energy is its energy at the other's structure above its own minimum. Its phonon energy is from the cell's curvature along Q about that minimum, and its Huang–Rhys factor counts the phonons in its relaxation. A barrier on the curves is the least classical energy at which the two states meet, with the carrier at its band's edge. Tunnelling or a crossing off the line can make a real activation energy far lower, and a repulsive centre's field adds to it. Marcus's is (released − λ)²/4λ, for the mean relaxation energy λ, where the two are within twofold. A capture is inverted if it releases more than the final charge's relaxation energy. Light's energies are vertical ones, between the level and that band's edge. They're given where they lie in the gap and both charges keep the carrier on the defect, and don't show that it glows. A width is at half height, for a Gaussian. It takes one vibration along the line for all those in the cell, and so is narrower than they would give wherever soft and stiff ones both take part. A cross-section is for direct capture by many phonons alone, into one final structure, and is the coefficient over √(3kT/m), with the density-of-states mass. It leaves out capture through excited or hydrogen-like states, other vibrations, Auger capture and light, so a real one can be far larger. The carrier is taken to be in its band, though many oxides trap holes by themselves. A host's atom between the sites, with an empty site beside it, has sometimes just swung aside by about 1 Å, with its bonds whole. A small v is a vacancy.", "notes_with_values_in_HSE06_unless_they_name_another_method": ["In this host HSE06 traps a hole with no defect, about 0.11 eV from its band's edge. So a defect binds one only by as much as its level is deeper than that.", "Some of these results are doubtful; see the notes after them."], "band_gap_eV": {"HSE06": 5.72, "DD-r²SCAN": 6.58, "HISS": 6.58, "r²SCAN": 4.59}, "level_above_valence_band_eV": {"HSE06": 1.88, "DD-r²SCAN": 2.3, "HISS": 2.34, "r²SCAN": 1.23}, "distance_between_the_minima_u½Å": {"HSE06": 2.26, "DD-r²SCAN": 2.37, "HISS": 2.43, "r²SCAN": 2.06}, "longest_move_of_an_atom_Å": {"HSE06": 0.24, "DD-r²SCAN": 0.27, "HISS": 0.29, "r²SCAN": 0.2}, "part_of_each_relaxation_energy_from_ions_beyond_the_cell_eV": 0.28, "states": [{"charge": 0, "net_spin_μB": 1, "structure_in_HSE06": "One As lies 0.37 Å from a 7-fold site of Hf, with 4 O at 1.79 to 2.26 Å.", "relaxation_energy_eV": {"HSE06": 0.99, "DD-r²SCAN": 1.04, "HISS": 1.11, "r²SCAN": 0.86}, "phonon_energy_meV": {"HSE06": 37, "DD-r²SCAN": 36, "HISS": 37, "r²SCAN": 36}, "Huang_Rhys_factor": {"HSE06": 23.0, "DD-r²SCAN": 24.0, "HISS": 26.0, "r²SCAN": 19.0}}, {"charge": -1, "net_spin_μB": 0, "structure_in_HSE06": "One As lies 0.39 Å from a 7-fold site of Hf, with 3 O at 1.82 to 1.85 Å.", "relaxation_energy_eV": {"HSE06": 1.22, "DD-r²SCAN": 1.31, "HISS": 1.41, "r²SCAN": 1.06}, "phonon_energy_meV": {"HSE06": 38, "DD-r²SCAN": 38, "HISS": 38, "r²SCAN": 38}, "Huang_Rhys_factor": {"HSE06": 28.0, "DD-r²SCAN": 31.0, "HISS": 33.0, "r²SCAN": 24.0}}], "electron_capture": {"reaction": "As_Hf(0) + e⁻ → As_Hf(-1)", "centre": "neutral", "energy_released_eV": {"HSE06": 3.84, "DD-r²SCAN": 4.28, "HISS": 4.24, "r²SCAN": 3.35}, "Marcus's_barrier_eV": {"HSE06": 1.68, "DD-r²SCAN": 2.04, "HISS": 1.76, "r²SCAN": 1.49}, "emitted_light_eV": {"HSE06": 2.62, "DD-r²SCAN": 2.96, "HISS": 2.83, "r²SCAN": 2.29}, "its_width_at_0_K_eV": {"HSE06": 0.6, "DD-r²SCAN": 0.62, "HISS": 0.65, "r²SCAN": 0.57}, "absorbed_light_that_frees_the_carrier_eV": {"HSE06": 4.83, "DD-r²SCAN": 5.32, "HISS": 5.35, "r²SCAN": 4.21}, "doubts_on_the_cross_section": "In HSE06 the capture releases over three times its relaxation energy, where one vibration gives far too little, and other routes usually take over.", "direct_multiphonon_cross_section_at_300_K_cm²": {"HSE06": "under 1e-24", "DD-r²SCAN": "under 1e-24", "HISS": "under 1e-24", "r²SCAN": "under 1e-24"}, "in_HSE06": {"coupling_eV_per_u½Å": 0.0072, "coupling_taken_at": "As_Hf(-1)", "Sommerfeld_factor_at_300_K": 1.0}}, "hole_capture": {"reaction": "As_Hf(-1) + h⁺ → As_Hf(0)", "centre": "attractive", "energy_released_eV": {"HSE06": 1.88, "DD-r²SCAN": 2.3, "HISS": 2.34, "r²SCAN": 1.23}, "barrier_rests_on_an_extended_curve_in": "HSE06 and r²SCAN", "barrier_on_the_curves_eV": {"r²SCAN": 0.05}, "Marcus's_barrier_eV": {"HSE06": 0.14, "DD-r²SCAN": 0.27, "HISS": 0.23, "r²SCAN": 0.02}, "emitted_light_eV": {"HSE06": 0.89, "DD-r²SCAN": 1.26, "HISS": 1.22, "r²SCAN": 0.37}, "its_width_at_0_K_eV": {"HSE06": 0.49, "DD-r²SCAN": 0.49, "HISS": 0.5}, "absorbed_light_that_frees_the_carrier_eV": {"HSE06": 3.1, "DD-r²SCAN": 3.62, "HISS": 3.75, "r²SCAN": 2.3}, "doubts_on_the_cross_section": "An attractive centre often captures much faster through its hydrogen-like states. A value over 1.4e-14 cm² passes what s-wave scattering allows at 300 K, so it only shows that the capture is very fast.", "direct_multiphonon_cross_section_at_300_K_cm²": {"HSE06": 4.3e-16, "DD-r²SCAN": 2.5e-18, "HISS": 7.2e-18, "r²SCAN": 3.6e-14}, "its_range_among_the_hybrids_in_decades": 2.2, "in_HSE06": {"coupling_eV_per_u½Å": 0.02, "coupling_taken_at": "As_Hf(0)", "Sommerfeld_factor_at_300_K": 15.0, "coefficient_at_300_K_cm³_per_s": 2.8e-09, "cross_section_cm²": {"150 K": 3.7e-16, "450 K": 7.1e-16}, "its_activation_energy_near_300_K_eV": 0.02}}, "agreement_between_methods": {"the_level_lies": {"in the gap's lower half": "HSE06, DD-r²SCAN, HISS and r²SCAN"}, "the_lower_barrier_on_the_curves_is": {"the hole's": "HSE06, DD-r²SCAN, HISS and r²SCAN"}, "the_electron's_capture_is": {"inverted": "HSE06, DD-r²SCAN, HISS and r²SCAN"}, "the_hole's_capture_is": {"inverted": "HSE06, DD-r²SCAN, HISS and r²SCAN"}, "range_of_λ_among_the_hybrids_as_percent_of_its_mean": 13}, "atoms_in_HSE06": {"orbital_that_takes_the_carrier": "By Löwdin's projections at x = 0.5 and one k-point, which can make like atoms differ, it has 38% on As1 (mostly s), 10% on O6 (mostly p), 8% on O4 (mostly p), 8% on O1 (mostly p), 7% on O2 (mostly p) and 5% on O3 (mostly p), and 2% on the half of the atoms that is furthest from the defect.", "bonds_and_near_distances_that_change_most_Å_from_0_to_-1": ["O4–As1 2.260 → 2.568", "O6–Hf4 2.176 → 2.086", "O2–Hf3 2.167 → 2.081", "Hf2–O4 2.240 → 2.159", "Hf1–O4 2.204 → 2.139", "O3–As1 1.798 → 1.853"], "columns": "atom | place at x = 0, in Å from the defect's middle | move to x = 1, in Å | moments at x = 0 and 1, in μB | Bader charges likewise", "nearest_atoms": ["As1 | 0.00 0.00 0.00 | 0.06 -0.03 -0.08 | 0.34 0.00 | 2.29 1.93", "O1 | 1.42 1.08 0.09 | 0.11 -0.04 -0.02 | 0.09 0.00 | -1.31 -1.35", "O2 | 0.81 -1.35 -0.86 | 0.10 -0.07 -0.04 | 0.09 0.00 | -1.31 -1.34", "O3 | 0.48 -0.58 1.63 | 0.03 -0.06 -0.02 | 0.04 0.00 | -1.32 -1.34", "O4 | -1.82 -1.07 0.80 | -0.18 -0.10 0.13 | 0.12 0.00 | -1.33 -1.38", "O5 | -1.40 1.66 1.03 | -0.10 0.07 0.03 | 0.06 0.00 | -1.34 -1.36", "O6 | -0.97 1.54 -1.67 | -0.07 0.11 -0.09 | 0.12 0.00 | -1.32 -1.36", "O7 | -1.54 -1.10 -1.98 | 0.01 0.00 0.01 | 0.01 0.00 | -1.36 -1.37", "Hf1 | -0.77 -2.13 2.42 | -0.02 0.02 0.00 | 0.01 0.00 | 2.78 2.77", "Hf2 | -2.92 0.50 1.96 | 0.00 -0.01 0.00 | 0.01 0.00 | 2.77 2.77", "Hf3 | 2.61 -2.53 -0.62 | 0.02 -0.02 -0.01 | 0.01 0.00 | 2.77 2.76", "Hf4 | 0.11 3.05 -2.81 | -0.01 0.01 0.00 | 0.01 0.00 | 2.77 2.77"]}, "curves_in_HSE06": {"columns": "x | Q in u½Å | the cell's energy in eV above its own minimum, of As_Hf(0) | of As_Hf(-1). Brackets mark a point that the curve leaves out, as one charge's electrons are changing their state there or before it, and a dash one that wasn't obtained.", "points": ["-1.61 | -3.63 | 2.606 | (6.448)", "-1.21 | -2.74 | 1.419 | 4.762", "-0.82 | -1.86 | 0.621 | 3.238", "-0.43 | -0.96 | 0.156 | 1.949", "0.00 | 0.00 | 0.000 | 0.936", "0.25 | 0.56 | 0.049 | 0.518", "0.50 | 1.13 | 0.190 | 0.227", "0.75 | 1.69 | 0.413 | 0.056", "1.00 | 2.26 | 0.710 | 0.000", "1.40 | 3.15 | 1.310 | 0.133", "1.84 | 4.17 | (2.146) | 0.588", "2.32 | 5.23 | (3.061) | 1.388", "2.82 | 6.38 | – | 2.589"]}, "host_crystal": {"primitive_cell_Å": ["5.1136 0.0000 -0.0068", "0.0000 5.1816 0.0000", "-0.8647 0.0000 5.2237"], "supercell_matrix": [[-1, 2, -1], [1, 2, 1], [2, -1, -1]], "nearest_image_Å": 12.4, "means_over_directions_in_r²SCAN": {"optical_permittivity": 4.55, "static_permittivity": 17.6, "mean_longitudinal_optical_phonon_meV": 83}, "masses_of_one_band_and_valley_in_HSE06": {"electron": {"density_of_states": 1.6, "harmonic_mean": 1.3}, "hole": {"density_of_states": 3.1, "harmonic_mean": 2.7}}}, "notes_on_the_results": {"notes_with_values_in_HSE06_unless_they_name_another_method": ["As_Hf(0) is never the lowest charge (a negative U), by at least 0.47 eV: +1 and -1 are equal at 2.35 eV from the valence band's edge."]}, "run_times": ["HSE06 relaxation and search for lower electronic states in our DFT code, 2 runs (144 atoms): 32 to 34 s each on one H200.", "HSE06 relaxation and search for lower electronic states in our DFT code (144 atoms): 30 s on one H100.", "HSE06 in our DFT code: both charges' relaxations, the points of both curves, and the searches for lower electronic states (144 atoms): 227 s on one H200.", "HSE06 relaxation of the perfect supercell, and band edges in the primitive cell, in our DFT code (144 atoms): 19 s on one H200.", "HSE06 electron–phonon couplings with the band edges in our DFT code (144 atoms): 138 s on one H200.", "DD-r²SCAN in our DFT code: both charges' relaxations, the points of both curves, and the searches for lower electronic states (144 atoms): 272 s on one H200.", "DD-r²SCAN relaxation of the perfect supercell, and band edges in the primitive cell, in our DFT code (144 atoms): 17 s on one H200.", "HISS in our DFT code: both charges' relaxations, the points of both curves, and the searches for lower electronic states (144 atoms): 272 s on one H200.", "HISS relaxation of the perfect supercell, and band edges in the primitive cell, in our DFT code (144 atoms): 49 s on one H200.", "r²SCAN in our DFT code: both charges' relaxations, the points of both curves, and the searches for lower electronic states (144 atoms): 1,109 s on 32 vCPUs (AMD EPYC).", "r²SCAN relaxation of the perfect supercell, and band edges in the primitive cell, in our DFT code (144 atoms): 20 s on 32 vCPUs (AMD EPYC)."]}